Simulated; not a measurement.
{"formula": "Rb2CeU3O12", "space_group": "R-3m", "property": "orbital make-up of the electronic states", "method": {"name": "r²SCAN, with Löwdin's projections of the states", "program": "our DFT code", "known_error": "In our tests on 61 crystals, our DFT code and VASP agreed within 0.05 eV on a centre and 1 point on a share nine times in ten, but another choice of orbitals often changes a share by 10 to 60% of itself, and typically moves a centre by 0.1 eV, or by 0.3 for an early metal's d and 0.7 for a metal's p."}, "notes": ["Our DFT code projects the states on free atoms' orbitals, made orthogonal by Löwdin's method, and our own script averages over energy, so counts and shares are approximate.", "A shell's centre is the mean energy of the middle 80% of its filled states, over all its element's atoms, and its marks are the means around their 10% and 90% points. Its count includes its share of the bonds, so a formally empty shell has one too.", "What a shell has below the lowest energy that is counted, as in the 2s bands of N, O and F, is left out, so its count can be short.", "Energies are from the valence-band top, and states are counted down to −12 eV, or −17 for Rb 4p. A shell may have gaps between its marks, so its centre is a mean and needn't be a level. Weight in a distant band can pull a mark far out, and the centre too.", "In reality the 5f states of U are much changed by spin–orbit coupling and by correlation, which are left out, so their figures are only a rough guide.", "The shares of the highest filled and the lowest empty state are means over any states that are degenerate with them. Those within 0.3 eV can differ, since a flatter band nearby can outweigh that state.", "The rest of the states lies in shells that aren't named, such as most elements' outer s, or in no orbital, as between the atoms. Most metals' empty p shells aren't projected on, so their neighbours' counts and shares take in part of that weight.", "The d shells of Ce and U are wide enough to take in part of the neighbours' states, so their weight in the filled states can be too high.", "These states are calculated without spin–orbit coupling, which would split Ce 4f and Rb 4p.", "The remaining notes are on the crystal's structure and ground state.", "Where empty 5f levels set the gap, that in r²SCAN can be far narrower than a hybrid functional's, and we haven't tested it against measurement.", "With spin–orbit coupling a gap in r²SCAN is usually too narrow, so it needn't be nearer the real one than the gap without."], "values": {"filled_shells": {"Rb 4p": {"electrons_per_atom": 6.0, "centre_eV": -9.54, "lower_mark_eV": -9.6, "upper_mark_eV": -9.5}, "Ce 5d": {"electrons_per_atom": 1.3, "centre_eV": -2.71, "lower_mark_eV": -3.7, "upper_mark_eV": -1.1}, "Ce 4f": {"electrons_per_atom": 0.9, "centre_eV": -1.26, "lower_mark_eV": -2.6, "upper_mark_eV": -0.2}, "U 6d": {"electrons_per_atom": 1.7, "centre_eV": -2.98, "lower_mark_eV": -3.8, "upper_mark_eV": -1.8}, "U 5f": {"electrons_per_atom": 2.4, "centre_eV": -1.73, "lower_mark_eV": -2.7, "upper_mark_eV": -0.4}, "O 2p": {"electrons_per_atom": 4.5, "centre_eV": -1.86, "lower_mark_eV": -3.4, "upper_mark_eV": -0.3}}, "shares_within_0.3_eV_of_the_valence_band_top_percent": {"O 2p": 82, "U 5f": 8, "Ce 4f": 3, "the rest": 7}, "shares_within_0.3_eV_of_the_conduction_band_bottom_percent": {"Ce 4f": 68, "U 5f": 30, "O 2p": 1}, "shares_of_the_highest_filled_state_percent": {"O 2p": 74, "U 5f": 12, "Ce 4f": 5, "the rest": 9}, "shares_of_the_lowest_empty_state_percent": {"Ce 4f": 82, "U 5f": 17}}, "structure": {"cell": {"a": 8.016, "c": 19.147}, "sites": [["Rb", "6c", 0, 0, 0.3435], ["Ce", "3a", 0, 0, 0], ["U", "9d", 0.5, 0, 0.5], ["O", "18h", 0.1228, 0.8772, 0.1866], ["O", "18h", 0.1351, 0.8649, 0.9356]], "relaxed_in": "r²SCAN", "starting_structure": "a calculated one from the Alexandria database"}, "ground_state": {"method": "r²SCAN", "program": "our DFT code", "energy_above_hull_meV_per_atom": 65, "magnetic_order": "none"}, "notes_on_the_results": {"notes": ["The highest energy at which Rb 4p holds most of the states is −9.49 eV, and the next band begins 5.25 eV above that."]}, "run_times": {"this_property": ["Our DFT code, r²SCAN single point with density of states (18 atoms, 4×4×4 k-mesh, 9×9×9 k-mesh for the density of states): 23 s on 16 vCPUs (AMD EPYC)."]}}